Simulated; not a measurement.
{"material": "amorphous Sr₀.₉Y₀.₁O₁.₀₅ on 4H-SiC", "family": "amorphous insulators on GaN and silicon carbide", "design": {"channel": "4H-SiC", "host": "Sr", "guest": "Y", "share": 0.1, "nitrogen": 0}, "what": "one cell of amorphous Sr₀.₉Y₀.₁O₁.₀₅", "formula": "Sr41Y4O47", "method": "Quenched from the melt with the learned potential PET-MAD, which also gave the vibrations, and relaxed with its cell in r²SCAN (our DFT code). The gap with vibrations is from one snapshot, so its difference from the gap at rest is noisy. A gap is at Γ. It passes over one filled level for every 20 anions, and up to as many empty ones that are spread over fewer than ten atoms. Our DFT code is version 0.2.0, and VASP is version 6.6.1, in our patched build r10. PET-MAD gives forces in two ways, as the gradient of its energy and by a quicker direct prediction, which needn't agree with it. This cell was quenched with the gradient, and the glasses in the method's own check against measurements with the direct forces. The optical permittivity is from r²SCAN in VASP.", "check_against_measurements": {"summary": "Barriers for holes were compared with 18 photoemission values from three groups, mostly of simple oxides on GaN. A change of insulator within one group's values was 0.63 eV off, against 1.03 eV for predicting no change, but among the metal oxides alone it was hardly better than predicting no change. Barriers for electrons failed the same check (1.6 eV off, no better than no change), and oxynitrides, the interface's own dipole and the other properties are unchecked.", "properties": {"barrier for holes": {"bar": "missed, with an error in a change of 0.63 eV, where 0.5 was allowed and predicting no change gives 1.03", "least_change_taken_as_resolved": "0.65 eV"}}, "failed": {"barrier for electrons": "an error in a change of 1.63 eV, against a bar of 0.50 and 1.60 for predicting no change"}}, "known_limit": "Against 12 measured cases on GaN and SiC, ten of this method's conduction edges were within about 0.8 eV, as often high as low. MgO's was about 3 eV too low, and that of an oxide of Al and Ti 1.5 eV too high. So a change in the barrier for electrons between insulators was no better than predicting none.", "caveats": ["By our own rule, a cell is partly crystallised if its cations' strongest Bragg peak is over half a perfect crystal's. Glassy ones have 0.15 to 0.4 of it, and some lie between.", "The hybrid's gaps of these glasses can miss those of real films by about 2 eV either way. Silica's is 9.9 eV against a measured 8.9 (Afanas'ev and Stesmans, 2000), and MgO's barriers on GaN are 2.3 eV for holes and 0.1 for electrons, against a measured 1.2 and 2.8 (Supardan and colleagues, 2019)."], "quench_ps": 13.8, "partly_crystallised": false, "density_g_cm3": 4.361, "optical_permittivity_zz": 3.402, "gap_ev": {"r2scan": 2.703, "hse06": 3.642, "dielectric_dependent_pbe0": 4.734, "dielectric_dependent_pbe0_with_vibrations": 4.506}, "cations": {"Sr": {"anions_around": 5.073, "median_bond_angstrom": 2.502}, "Y": {"anions_around": 5.5, "median_bond_angstrom": 2.28}}, "largest_force_left_ev_angstrom": 0.069, "structure_from_learned_potential": {"lattice_angstrom": [[12.113, 0.0, 0.0], [0.0, 12.113, 0.0], [0.0, 0.0, 12.113]], "sites_fractional": [["Sr", 0.7403, 0.6362, 0.035], ["Sr", 0.8106, 0.1545, 0.1974], ["O", 0.4052, 0.0615, 0.3706], ["O", 0.3659, 0.7686, 0.1123], ["Sr", 0.2208, 0.8668, 0.9874], ["Y", 0.7429, 0.5028, 0.4137], ["Sr", 0.5226, 0.3754, 0.4553], ["O", 0.3107, 0.3654, 0.4327], ["Sr", 0.2896, 0.4084, 0.2302], ["Sr", 0.6822, 0.2379, 0.6859], ["O", 0.5662, 0.5566, 0.377], ["O", 0.4148, 0.9967, 0.5965], ["Sr", 0.0069, 0.9509, 0.2268], ["Sr", 0.821, 0.9945, 0.7125], ["Y", 0.3015, 0.9079, 0.4878], ["O", 0.93, 0.8766, 0.597], ["O", 0.7941, 0.6366, 0.5283], ["Sr", 0.9815, 0.7684, 0.9553], ["O", 0.2786, 0.0405, 0.086], ["O", 0.8279, 0.8306, 0.8524], ["Sr", 0.0617, 0.7833, 0.7032], ["O", 0.9232, 0.4144, 0.4147], ["O", 0.8531, 0.2066, 0.8591], ["O", 0.0002, 0.4272, 0.7528], ["O", 0.6715, 0.417, 0.5807], ["O", 0.5402, 0.7204, 0.7127], ["O", 0.2104, 0.8757, 0.6326], ["O", 0.9593, 0.1349, 0.3412], ["Sr", 0.1581, 0.5941, 0.0619], ["O", 0.9537, 0.5661, 0.0546], ["Sr", 0.5868, 0.505, 0.7479], ["Sr", 0.7987, 0.8243, 0.4672], ["Sr", 0.9626, 0.6628, 0.249], ["Sr", 0.2394, 0.7703, 0.2619], ["Sr", 0.4719, 0.7034, 0.944], ["Sr", 0.728, 0.9421, 0.9719], ["O", 0.5637, 0.1871, 0.5325], ["O", 0.448, 0.3174, 0.1487], ["O", 0.1577, 0.6885, 0.8797], ["Sr", 0.5429, 0.7116, 0.5047], ["O", 0.8788, 0.0085, 0.086], ["Sr", 0.5241, 0.6932, 0.2238], ["Sr", 0.4428, 0.4203, 0.9676], ["O", 0.0765, 0.9313, 0.8572], ["O", 0.143, 0.6006, 0.6238], ["O", 0.1678, 0.5808, 0.2767], ["Y", 0.5705, 0.0119, 0.4703], ["O", 0.0861, 0.7897, 0.1302], ["O", 0.1589, 0.1538, 0.5725], ["Sr", 0.2289, 0.029, 0.7568], ["Sr", 0.6326, 0.4195, 0.168], ["O", 0.8731, 0.1524, 0.6082], ["O", 0.6216, 0.8072, 0.0709], ["O", 0.6693, 0.9186, 0.5945], ["O", 0.6286, 0.0895, 0.0917], ["O", 0.1466, 0.1834, 0.8609], ["O", 0.7905, 0.3172, 0.0773], ["Sr", 0.0265, 0.0217, 0.5039], ["O", 0.7463, 0.5716, 0.8481], ["Sr", 0.7086, 0.9111, 0.227], ["Sr", 0.1845, 0.4994, 0.8043], ["O", 0.5524, 0.5652, 0.0616], ["Sr", 0.5372, 0.1744, 0.2529], ["Sr", 0.4564, 0.9577, 0.0559], ["Sr", 0.9935, 0.0874, 0.9432], ["O", 0.6727, 0.3283, 0.3314], ["Sr", 0.7452, 0.7195, 0.7183], ["O", 0.392, 0.548, 0.8152], ["O", 0.7859, 0.5506, 0.2367], ["Y", 0.6921, 0.2053, 0.9481], ["Sr", 0.9564, 0.5214, 0.5904], ["O", 0.1683, 0.937, 0.3628], ["Sr", 0.5307, 0.9334, 0.7401], ["O", 0.6031, 0.3295, 0.859], ["Sr", 0.3531, 0.1853, 0.5332], ["O", 0.2479, 0.4315, 0.0089], ["O", 0.6547, 0.0654, 0.8313], ["O", 0.3489, 0.7377, 0.4522], ["O", 0.6918, 0.0698, 0.3446], ["Sr", 0.2469, 0.562, 0.4651], ["Sr", 0.9263, 0.4127, 0.1908], ["Sr", 0.0182, 0.2384, 0.7156], ["Sr", 0.2337, 0.2356, 0.0256], ["O", 0.1492, 0.272, 0.2146], ["Sr", 0.0824, 0.2835, 0.4044], ["Sr", 0.3273, 0.7209, 0.724], ["O", 0.8768, 0.8283, 0.2897], ["O", 0.3864, 0.8844, 0.873], ["Sr", 0.2424, 0.0948, 0.2656], ["Sr", 0.7935, 0.2173, 0.4454], ["O", 0.5909, 0.8408, 0.3657], ["Sr", 0.8707, 0.4247, 0.8988]]}, "structure_after_r2scan": {"lattice_angstrom": [[11.97, 0.581, -0.305], [0.581, 12.31, -0.138], [-0.305, -0.138, 12.181]], "sites_fractional": [["Sr", 0.749, 0.6228, 0.0477], ["Sr", 0.8027, 0.1387, 0.1953], ["O", 0.4009, 0.0806, 0.3576], ["O", 0.3791, 0.7808, 0.1156], ["Sr", 0.2235, 0.8567, 0.9897], ["Y", 0.7461, 0.4921, 0.4177], ["Sr", 0.5273, 0.3755, 0.4516], ["O", 0.3167, 0.3722, 0.4355], ["Sr", 0.2782, 0.4055, 0.237], ["Sr", 0.6894, 0.2403, 0.6875], ["O", 0.5642, 0.5544, 0.3771], ["O", 0.42, 0.9994, 0.5863], ["Sr", 0.9978, 0.9277, 0.2396], ["Sr", 0.8217, 0.9861, 0.7061], ["Y", 0.2968, 0.909, 0.4972], ["O", 0.9373, 0.8779, 0.5814], ["O", 0.7892, 0.6338, 0.5279], ["Sr", 0.9739, 0.815, 0.9637], ["O", 0.2687, 0.048, 0.0738], ["O", 0.8224, 0.8345, 0.8349], ["Sr", 0.0666, 0.7941, 0.7095], ["O", 0.9434, 0.4398, 0.4095], ["O", 0.8444, 0.2286, 0.8538], ["O", 0.007, 0.4388, 0.7467], ["O", 0.6717, 0.4152, 0.5838], ["O", 0.5452, 0.7196, 0.7118], ["O", 0.2035, 0.8948, 0.6359], ["O", 0.958, 0.1307, 0.3403], ["Sr", 0.1328, 0.5956, 0.0654], ["O", 0.9488, 0.5369, 0.076], ["Sr", 0.586, 0.5032, 0.7535], ["Sr", 0.8, 0.8162, 0.4648], ["Sr", 0.9567, 0.6251, 0.2748], ["Sr", 0.2522, 0.7634, 0.2623], ["Sr", 0.4865, 0.7078, 0.9396], ["Sr", 0.7195, 0.9429, 0.9668], ["O", 0.5727, 0.1835, 0.5246], ["O", 0.447, 0.3301, 0.1519], ["O", 0.1318, 0.6963, 0.8908], ["Sr", 0.5569, 0.7127, 0.5046], ["O", 0.8858, 0.9945, 0.0734], ["Sr", 0.5406, 0.6863, 0.2215], ["Sr", 0.4377, 0.4331, 0.9712], ["O", 0.0695, 0.9452, 0.8592], ["O", 0.1531, 0.6155, 0.6273], ["O", 0.1765, 0.5868, 0.2804], ["Y", 0.5634, 0.0074, 0.4618], ["O", 0.1018, 0.7957, 0.1302], ["O", 0.1568, 0.1687, 0.5625], ["Sr", 0.2315, 0.0274, 0.7791], ["Sr", 0.6302, 0.4148, 0.1731], ["O", 0.8801, 0.143, 0.6131], ["O", 0.6296, 0.8036, 0.0601], ["O", 0.6675, 0.9094, 0.5892], ["O", 0.6236, 0.0863, 0.0866], ["O", 0.136, 0.1887, 0.8636], ["O", 0.7845, 0.2975, 0.083], ["Sr", 0.0321, 0.0238, 0.5135], ["O", 0.7436, 0.5646, 0.8585], ["Sr", 0.6999, 0.8984, 0.2232], ["Sr", 0.1884, 0.5191, 0.8071], ["O", 0.5575, 0.5644, 0.0603], ["Sr", 0.5286, 0.1739, 0.2459], ["Sr", 0.4507, 0.9566, 0.0574], ["Sr", 0.9915, 0.1053, 0.9496], ["O", 0.6884, 0.3246, 0.3358], ["Sr", 0.7494, 0.7004, 0.7247], ["O", 0.3932, 0.5638, 0.8173], ["O", 0.7732, 0.5421, 0.2435], ["Y", 0.6893, 0.2108, 0.9429], ["Sr", 0.975, 0.5366, 0.5857], ["O", 0.1732, 0.9322, 0.36], ["Sr", 0.5378, 0.9332, 0.7357], ["O", 0.5854, 0.3306, 0.8552], ["Sr", 0.3542, 0.1913, 0.5288], ["O", 0.2402, 0.4388, 0.9991], ["O", 0.6613, 0.0713, 0.8242], ["O", 0.3524, 0.7377, 0.485], ["O", 0.6883, 0.0546, 0.3401], ["Sr", 0.2561, 0.5674, 0.4698], ["Sr", 0.9254, 0.3855, 0.193], ["Sr", 0.0197, 0.2468, 0.7079], ["Sr", 0.231, 0.2466, 0.0231], ["O", 0.1351, 0.278, 0.2094], ["Sr", 0.0768, 0.2787, 0.4054], ["Sr", 0.3398, 0.7242, 0.7046], ["O", 0.8726, 0.8036, 0.283], ["O", 0.3863, 0.8905, 0.8696], ["Sr", 0.2241, 0.0866, 0.2559], ["Sr", 0.7794, 0.1874, 0.4481], ["O", 0.5854, 0.8396, 0.3599], ["Sr", 0.888, 0.4236, 0.8964]]}, "run_times": ["r²SCAN and HSE06 on the channel's crystal in our DFT code (8 atoms): 8 s on 16 vCPUs (Intel Xeon).", "melt and quench of the insulator on the channel with PET-MAD, 10 runs (272 atoms): 729 to 3,270 s each on 16 vCPUs (AMD EPYC, Intel Xeon).", "r²SCAN relaxation of the stack in our DFT code, 10 runs (368 atoms): 318 to 1,386 s each on 16 vCPUs (Intel Xeon).", "melt, quench and vibrations of the glass with PET-MAD, on its energy's gradient, 6 runs (92 atoms): 2,217 to 3,689 s each on 4 vCPUs (AMD EPYC).", "r²SCAN relaxation of the glass in our DFT code, 6 runs (92 atoms): 146 to 707 s each on 16 vCPUs (AMD EPYC, Intel Xeon).", "levels of the glass in our DFT code, once with HSE06 and twice with dielectric-dependent PBE0, 6 runs (92 atoms): 239 to 490 s each on 16 vCPUs (AMD EPYC, Intel Xeon)."]}